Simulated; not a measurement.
{"material": "Hf(0001) on HfC(110) (rock salt structure)", "family": "metal films on conducting carbides and nitrides", "design": {"metal": "Hf(0001)", "substrate": "HfC(110)"}, "interface": "Hf(0001) on HfC(110) (rock salt structure)", "metal_structure": "hcp", "model": "A clean film on a clean face, at 0 K. It is strained to a common cell with at least six of its atoms to a layer, and never to a smaller one or a multiple of that, even where the two lattices match, so it usually meets the face at many different sites. The work of adhesion is the work to part them, or twice the metal's surface energy if that is less. The contact angle follows from it by the Young–Dupré equation.", "method": "r²SCAN+rVV10 with PAW, in the DFT code. The learned potential PET-MAD searched for the face's reconstruction and the film's placing, and DFT relaxed the lowest that it found, with the ceramic's lower half held and the film's outer layers rigid. There is no dipole correction. The film was laid on two reconstructions. The first is from a search of the face's smallest cell, and the second is the lowest that fits this cell from further searches, of larger cells too. The work is counted from the more stable interface, which is the first, to the lower of the two bare slabs and of the two free films. The structures, the distances and the work before the sides relax are that interface's. The ceramic's surface energy is that of the lowest reconstruction that PET-MAD found in short searches of the face's smallest cell and of larger ones, by r²SCAN+rVV10, with its own PAW datasets and a smooth cutoff centred on 390 eV. It was relaxed on the slab's top, and the underside's share was taken off, so that the value is for a slab with it on both faces. A longer search might lower it. Each material's crystal, the ceramic's surface energy and the metal's were calculated once beforehand, and aren't among this design's timed runs. The crystals are from the DFT code, and a surface energy whose method isn't given above is from the DFT code.", "check_against_measurements": {"summary": "The work of adhesion was compared with published wetting, mostly read at second hand (Samsonov 1980, Xiao 1996, Nicholas 1998, Frage 2002, and others). Nearly all is of liquid drops, whose works were divided by 0.78, the median ratio of the liquids' measured tensions to the calculated surface energies. Only six pairs on these crystals were scored, too few for a verdict. Changes between Ag, Cu, Co and Ni on TiN were 0.89 J/m² off, against 1.68 for predicting none. The one change of substrate was 2.7 J/m² off, against a single doubtful angle for Co on ZrN, so the least change is supported only for a change of metal. On TiN and TiC, Ag, Cu, Co and Sn came out 0.5 to 1.2 J/m² too high. Pairs that reacted in the laboratory or were disputed were left out, though some are allowed here, such as Co on TiC. The angle was not scored, and the height is unchecked. Those six are all on the rock salt structure. Two that were found later, Cu on Mo₂C and Ag on Ti₂SnC, were missed by 0.1 and 0.2 J/m². The second was calculated to wet fully, so its value is just twice silver's surface energy. The other structures are unchecked, as are films of Sb, Bi and compounds.", "properties": {"work of adhesion": {"bar": "missed, with an error in a change of 1.30 J/m² where at most 0.45 was allowed, on 4 independent changes where 8 were needed", "least_change_taken_as_resolved": "1.5 J/m²"}}}, "caution": "Some of these results are doubtful; see the notes after them.", "work_of_adhesion_J_per_m2": 4.33, "work_to_part_J_per_m2": 4.72, "work_to_part_before_sides_relax_J_per_m2": 6.42, "work_to_part_by_PET_MAD_J_per_m2": null, "given_back_as_sides_relax_J_per_m2": null, "contact_angle_degrees": 0, "metal_surface_energy_J_per_m2": 2.17, "ceramic_surface_energy_mean_of_both_faces_J_per_m2": 3.9, "first_layer_above_highest_ceramic_atom_angstrom": 1.88, "first_layer_to_nearest_ceramic_atom": {"Hf–C": {"least_angstrom": 2.24, "mean_angstrom": 2.7, "film_atoms": 10, "film_atoms_near_the_least": 6, "near_means_within_angstrom": 0.35}, "Hf–Hf": {"least_angstrom": 2.89, "mean_angstrom": 3.08, "film_atoms": 10, "film_atoms_near_the_least": 10, "near_means_within_angstrom": 0.35}}, "in_the_top_angstrom_of_a_cell_of_the_bare_face": "1 C and 1 Hf, for the reconstruction under the film", "area_angstrom2": 91.0, "film_principal_strains": [0.0277, 0.0069], "angle_as_laid_between_film_shortest_in_plane_bond_and_face_shortest_repeat_degrees": 25.2, "k_mesh": [5, 2, 1], "structure_relaxed_by_PET_MAD": {"cell_angstrom": [[3.274, 4.63, 0.0], [-13.096, 9.26, 0.0], [0.0, 0.0, 27.328]], "elements": ["C", "C", "C", "C", "C", "C", "Hf", "Hf", "Hf", "Hf", "Hf", "Hf", "C", "C", "C", "C", "C", "C", "Hf", "Hf", "Hf", "Hf", "Hf", "Hf", "C", "C", "C", "C", "C", "C", "Hf", "Hf", "Hf", "Hf", "Hf", "Hf", "C", "C", "C", "C", "C", "C", "Hf", "Hf", "Hf", "Hf", "Hf", "Hf", "C", "C", "C", "C", "C", "C", "Hf", "Hf", "Hf", "Hf", "Hf", "Hf", "Hf", "Hf", "Hf", "Hf", "Hf", "Hf", "Hf", "Hf", "Hf", "Hf", "Hf", "Hf", "Hf", "Hf", "Hf", "Hf", "Hf", "Hf", "Hf", "Hf", "Hf", "Hf", "Hf", "Hf", "Hf", "Hf", "Hf", "Hf", "Hf", "Hf", "Hf", "Hf", "Hf", "Hf", "Hf", "Hf", "Hf", "Hf", "Hf", "Hf"], "positions_angstrom": [[-9.822, 11.575, 5.5], [-6.548, 6.945, 5.5], [-6.548, 11.575, 5.5], [-3.274, 6.945, 5.5], [0.0, 2.315, 5.5], [0.0, 6.945, 5.5], [-9.822, 9.261, 5.58], [-6.548, 4.631, 5.58], [-6.548, 9.261, 5.58], [-3.274, 4.631, 5.58], [-0.0, 0.001, 5.58], [-0.0, 4.631, 5.58], [-8.186, 9.261, 7.022], [-4.912, 4.631, 7.022], [-4.912, 9.261, 7.022], [-1.638, 4.631, 7.022], [-11.46, 9.261, 7.022], [1.637, 4.631, 7.022], [-8.185, 11.576, 7.056], [-4.911, 6.946, 7.056], [-8.185, 6.946, 7.056], [-1.637, 6.946, 7.056], [1.637, 2.316, 7.056], [-1.637, 2.316, 7.056], [-9.822, 11.576, 8.716], [-6.548, 6.945, 8.716], [-9.822, 6.945, 8.716], [-3.274, 6.945, 8.716], [-0.0, 2.315, 8.716], [-3.274, 2.315, 8.716], [-9.822, 9.26, 8.716], [-6.548, 4.63, 8.716], [-6.548, 9.26, 8.716], [-3.274, 4.63, 8.716], [0.0, 0.0, 8.716], [0.0, 4.63, 8.716], [-8.185, 9.239, 10.363], [-4.911, 4.655, 10.374], [-4.909, 9.264, 10.39], [-1.636, 4.646, 10.35], [-11.468, 9.24, 10.355], [1.636, 4.625, 10.343], [-8.194, 11.559, 10.348], [-4.904, 6.968, 10.361], [-8.188, 6.928, 10.344], [-1.63, 6.972, 10.349], [1.634, 2.302, 10.335], [-1.638, 2.32, 10.331], [-9.82, 11.561, 12.037], [-6.537, 6.963, 12.114], [-6.554, 11.522, 12.102], [-3.282, 6.996, 12.138], [-0.002, 2.312, 12.026], [-0.011, 6.955, 12.022], [-9.835, 9.226, 11.848], [-6.522, 4.668, 11.914], [-6.579, 9.241, 11.895], [-3.255, 4.657, 11.856], [-0.016, -0.025, 11.85], [0.002, 4.642, 11.822], [-10.086, 13.764, 14.844], [-8.192, 16.021, 13.559], [-11.469, 16.282, 13.552], [-9.718, 18.558, 14.702], [-14.713, 16.353, 13.622], [-13.12, 18.713, 14.819], [-17.983, 20.653, 13.623], [-14.764, 21.071, 13.685], [-21.297, 20.734, 13.625], [-19.525, 22.924, 14.802], [-11.504, 15.586, 16.703], [-8.591, 16.74, 16.697], [-14.217, 17.013, 16.782], [-11.145, 18.636, 17.057], [-16.331, 19.062, 15.923], [-13.881, 20.748, 16.768], [-19.176, 20.641, 16.592], [-16.611, 22.223, 16.286], [-8.421, 13.688, 17.039], [-18.906, 24.703, 16.788], [-10.693, 13.755, 19.314], [-7.746, 15.144, 19.314], [-13.312, 15.607, 19.314], [-10.366, 16.996, 19.314], [-15.932, 17.459, 19.314], [-12.985, 18.848, 19.314], [-18.551, 19.311, 19.314], [-15.604, 20.7, 19.314], [-21.17, 21.163, 19.314], [-18.223, 22.552, 19.314], [-11.457, 15.452, 21.828], [-8.51, 16.842, 21.828], [-14.076, 17.305, 21.828], [-11.13, 18.694, 21.828], [-16.695, 19.157, 21.828], [-13.749, 20.546, 21.828], [-19.315, 21.009, 21.828], [-16.368, 22.398, 21.828], [-8.838, 13.6, 21.828], [-18.987, 24.25, 21.828]]}, "structure_relaxed_by_DFT": {"cell_angstrom": [[3.274, 4.63, 0.0], [-13.096, 9.26, 0.0], [0.0, 0.0, 27.328]], "elements": ["C", "C", "C", "C", "C", "C", "Hf", "Hf", "Hf", "Hf", "Hf", "Hf", "C", "C", "C", "C", "C", "C", "Hf", "Hf", "Hf", "Hf", "Hf", "Hf", "C", "C", "C", "C", "C", "C", "Hf", "Hf", "Hf", "Hf", "Hf", "Hf", "C", "C", "C", "C", "C", "C", "Hf", "Hf", "Hf", "Hf", "Hf", "Hf", "C", "C", "C", "C", "C", "C", "Hf", "Hf", "Hf", "Hf", "Hf", "Hf", "Hf", "Hf", "Hf", "Hf", "Hf", "Hf", "Hf", "Hf", "Hf", "Hf", "Hf", "Hf", "Hf", "Hf", "Hf", "Hf", "Hf", "Hf", "Hf", "Hf", "Hf", "Hf", "Hf", "Hf", "Hf", "Hf", "Hf", "Hf", "Hf", "Hf", "Hf", "Hf", "Hf", "Hf", "Hf", "Hf", "Hf", "Hf", "Hf", "Hf"], "positions_angstrom": [[-9.822, 11.575, 5.5], [-6.548, 6.945, 5.5], [-6.548, 11.575, 5.5], [-3.274, 6.945, 5.5], [0.0, 2.315, 5.5], [0.0, 6.945, 5.5], [-9.822, 9.261, 5.58], [-6.548, 4.631, 5.58], [-6.548, 9.261, 5.58], [-3.274, 4.631, 5.58], [-0.0, 0.001, 5.58], [-0.0, 4.631, 5.58], [-8.186, 9.261, 7.022], [-4.912, 4.631, 7.022], [-4.912, 9.261, 7.022], [-1.638, 4.631, 7.022], [-11.46, 9.261, 7.022], [1.637, 4.631, 7.022], [-8.185, 11.576, 7.056], [-4.911, 6.946, 7.056], [-8.185, 6.946, 7.056], [-1.637, 6.946, 7.056], [1.637, 2.316, 7.056], [-1.637, 2.316, 7.056], [-9.822, 11.576, 8.716], [-6.548, 6.945, 8.716], [-9.822, 6.945, 8.716], [-3.274, 6.945, 8.716], [0.0, 2.315, 8.716], [-3.274, 2.315, 8.716], [-9.822, 9.26, 8.716], [-6.548, 4.63, 8.716], [-6.548, 9.26, 8.716], [-3.274, 4.63, 8.716], [0.0, 0.0, 8.716], [0.0, 4.63, 8.716], [-8.183, 9.241, 10.358], [-4.909, 4.648, 10.361], [-4.912, 9.263, 10.382], [-1.632, 4.646, 10.343], [-11.472, 9.239, 10.338], [1.639, 4.627, 10.333], [-8.207, 11.553, 10.316], [-4.917, 6.967, 10.331], [-8.176, 6.925, 10.327], [-1.618, 6.967, 10.32], [1.631, 2.306, 10.305], [-1.634, 2.317, 10.309], [-9.834, 11.558, 11.998], [-6.547, 6.944, 12.074], [-6.571, 11.545, 12.189], [-3.266, 6.984, 12.17], [-0.001, 2.305, 12.018], [0.004, 6.941, 12.02], [-9.851, 9.232, 11.817], [-6.516, 4.673, 11.902], [-6.584, 9.222, 11.913], [-3.246, 4.654, 11.843], [-0.018, -0.033, 11.846], [0.018, 4.643, 11.823], [-10.026, 13.748, 14.829], [-8.196, 16.05, 13.548], [-11.454, 16.365, 13.559], [-9.734, 18.67, 14.715], [-14.684, 16.491, 13.635], [-13.049, 18.853, 14.775], [-17.958, 20.606, 13.663], [-14.782, 21.099, 13.663], [-21.379, 20.563, 13.624], [-19.772, 22.812, 14.69], [-11.466, 15.614, 16.67], [-8.554, 16.762, 16.657], [-14.196, 17.084, 16.736], [-11.117, 18.67, 17.033], [-16.333, 19.101, 15.962], [-13.894, 20.801, 16.735], [-19.043, 20.89, 16.674], [-16.523, 22.554, 15.899], [-8.415, 13.662, 17.025], [-18.808, 24.62, 16.672], [-10.711, 13.784, 19.255], [-7.764, 15.173, 19.255], [-13.33, 15.636, 19.255], [-10.384, 17.026, 19.255], [-15.95, 17.488, 19.255], [-13.003, 18.878, 19.255], [-18.569, 19.341, 19.255], [-15.622, 20.73, 19.255], [-21.188, 21.193, 19.255], [-18.241, 22.582, 19.255], [-11.475, 15.482, 21.769], [-8.528, 16.871, 21.769], [-14.094, 17.334, 21.769], [-11.148, 18.723, 21.769], [-16.714, 19.186, 21.769], [-13.767, 20.575, 21.769], [-19.333, 21.038, 21.769], [-16.386, 22.427, 21.769], [-8.856, 13.63, 21.769], [-19.005, 24.28, 21.769]]}, "work_of_adhesion_is_capped": "The calculated work to part is larger than the metal's own work of cohesion, so the work of adhesion is the latter. The work to part is the interface's, and a margin of under about 0.1 J/m² doesn't settle which would break first.", "notes_on_the_results": {"warnings": ["The first layer's atoms have moved sideways against one another by 1.2 Å in rms, so that layer has turned or rearranged under the rest of the film, and the results are for that structure.", "The ceramic's top, from which the height is taken, is at its highest C, and 0.25 Å above the bare face's. Of the atoms in its outer 1 Å, 3 of 6 C have risen by 0.14 to 0.25 Å. The rest have kept their heights within 0.1 Å.", "The film lies on a reconstruction that, when bare, is 0.18 J/m² above the other. The work to part assumes that the face has time to rebuild as it's bared, and would be 4.90 J/m² if it hadn't. A film that is laid cold may stay on the lower reconstruction, where it takes 4.04 J/m² to part.", "The lowest reconstruction that was found lies 0.09 J/m² below the bare slab to which the work to part is counted, but doesn't fit this cell. So the work may be up to that much too high. The searches were short, so there may be lower ones."], "why_null": "work_to_part_by_PET_MAD_J_per_m2 and given_back_as_sides_relax_J_per_m2 weren't calculated for the slabs that give the work to part."}, "run_times": ["search of a film's placings with PET-MAD (100 atoms): 85 s on 16 vCPUs (AMD EPYC).", "r²SCAN+rVV10 relaxation of a slab, 6 runs (40 to 100 atoms): 43 to 2,017 s each on 16 vCPUs (AMD EPYC, Intel Xeon).", "r²SCAN+rVV10 single point of a bare slab, 2 runs (60 atoms): 32 to 125 s each on 16 vCPUs (AMD EPYC, Intel Xeon).", "r²SCAN+rVV10 single point of a bare film in the DFT code, 2 runs (40 atoms): 29 to 186 s each on 16 vCPUs (AMD EPYC, Intel Xeon).", "r²SCAN+rVV10 single point of a joined cell, 2 runs (100 atoms): 138 to 170 s each on 16 vCPUs (AMD EPYC, Intel Xeon).", "search of a film's placings with PET-MAD (100 atoms): 92 s on 16 vCPUs (Intel Xeon).", "r²SCAN+rVV10 relaxation of a joined cell (100 atoms): 348 s on 16 vCPUs (AMD EPYC).", "r²SCAN+rVV10 relaxation of a bare slab, 2 runs (60 atoms): 87 to 910 s each on 16 vCPUs (AMD EPYC, Intel Xeon).", "r²SCAN+rVV10 relaxation of a bare film in the DFT code, 2 runs (40 atoms): 80 to 2,765 s each on 16 vCPUs (AMD EPYC, Intel Xeon)."]}